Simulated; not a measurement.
{"material": "amorphous Sb₁₈Te₈₂", "family": "chalcogenide glasses", "design": {"Ge": 0, "As": 0, "Sb": 18, "Si": 0, "Ga": 0, "chalcogens": {"Te": 100}}, "nominal_atomic_percent": {"Sb": 18, "Te": 82.0}, "method": "One small cell of this glass, which a learned potential quenched from the melt. r²SCAN-D3 in the DFT code relaxed the atoms without spin, in a cell whose volume the potential had set, and HSE06 was run on the result. A gap lies between a cell's highest filled and lowest empty levels at Γ. The gap without tail states leaves about four orbitals per hundred atoms out of each band. The formation energy is from the elements' crystals, with no correction. The quench is many orders of magnitude faster than any real melt's, and the glass has no hydrogen or pores, so a deposited film may be denser or lighter. This composition may crystallise or unmix when it is really melted. In tests r²SCAN-D3 lowered the potential's resting cells by 20 to 75 meV/atom, so the potential's structures are approximate. No glass with Sb and without Ge was compared with measurements. In such selenides this potential has given Sb four Se at 2.72 Å, where measured Ge–Ga–Sb–Se glasses have three at 2.58 Å, so this network may be its artefact.", "check_against_measurements": "None of these values has been checked against measurements.", "atoms_in_the_cell": {"Sb": 14, "Te": 64}, "shows_crystalline_order": false, "formation_energy_ev_per_atom": 0.039, "r2scan_gap_ev": 0.479, "r2scan_gap_without_tail_states_ev": 0.943, "hse06_gap_ev": 0.685, "hse06_gap_without_tail_states_ev": 1.208, "relaxation": {"converged": true, "steps": 34, "energy_change_ev": -4.747, "largest_force_left_ev_per_angstrom": 0.046}, "structure_from_the_learned_potential": {"cubic_cell_side_angstrom": 13.935, "positions_angstrom": {"Sb": [[9.821, 1.183, 11.334], [8.229, 10.985, 6.295], [11.986, 8.682, 1.55], [11.526, 12.709, 0.699], [2.432, 2.799, 12.004], [5.895, 12.816, 11.656], [12.512, 5.711, 8.489], [1.247, 6.79, 11.213], [3.467, 0.108, 0.889], [13.537, 0.853, 8.745], [1.87, 10.548, 13.745], [11.871, 3.065, 0.763], [2.785, 5.96, 3.62], [8.037, 1.034, 1.044]], "Te": [[12.432, 0.966, 12.697], [5.434, 6.174, 9.076], [3.221, 12.678, 10.291], [5.045, 9.493, 8.298], [5.195, 9.548, 3.885], [8.985, 11.917, 8.931], [8.992, 12.873, 13.019], [4.755, 0.378, 3.921], [2.39, 3.404, 1.258], [10.198, 4.272, 9.773], [10.855, 10.58, 5.224], [8.34, 7.093, 3.652], [2.395, 9.501, 11.192], [8.4, 13.613, 5.204], [5.703, 8.259, 12.56], [6.848, 6.488, 6.592], [8.441, 3.511, 7.76], [8.935, 3.14, 13.164], [13.82, 3.394, 6.74], [0.768, 10.063, 7.363], [12.984, 12.387, 10.395], [1.378, 7.138, 8.004], [7.667, 9.653, 0.258], [0.217, 2.158, 2.331], [9.181, 4.502, 3.235], [6.477, 2.941, 3.144], [13.843, 3.92, 11.05], [10.926, 0.474, 7.492], [5.316, 1.419, 13.069], [11.953, 5.452, 2.893], [4.922, 12.109, 7.261], [3.425, 8.077, 5.464], [6.995, 10.086, 10.265], [0.953, 13.144, 6.759], [9.856, 10.553, 2.525], [11.628, 5.657, 12.397], [12.992, 13.604, 4.742], [4.281, 3.986, 5.874], [0.333, 6.687, 0.127], [4.589, 11.408, 0.508], [0.105, 9.652, 3.41], [6.24, 3.415, 9.508], [2.914, 1.538, 9.35], [2.601, 1.901, 5.115], [12.451, 10.326, 13.171], [3.717, 5.359, 11.827], [7.112, 12.548, 2.942], [7.163, 0.322, 9.468], [10.549, 1.169, 2.537], [2.536, 4.375, 8.183], [12.125, 7.815, 10.528], [5.87, 6.918, 2.3], [11.074, 6.952, 6.338], [9.486, 7.482, 13.655], [3.478, 11.739, 4.848], [5.746, 4.42, 0.859], [12.163, 10.612, 8.356], [11.179, 2.759, 5.895], [2.745, 7.632, 1.188], [8.934, 7.867, 7.867], [0.118, 6.485, 4.62], [1.572, 13.346, 12.655], [0.391, 12.334, 2.549], [7.618, 6.397, 11.764]]}}, "structure_relaxed_by_dft": {"cubic_cell_side_angstrom": 13.935, "positions_angstrom": {"Sb": [[9.488, 0.999, 10.919], [8.555, 10.398, 6.256], [12.367, 8.686, 1.714], [11.725, 12.69, 1.021], [1.875, 2.437, 11.678], [5.688, 12.934, 11.654], [12.83, 5.715, 8.338], [1.219, 6.69, 11.32], [2.963, 0.038, 0.785], [13.456, 1.228, 8.335], [2.013, 10.195, 13.83], [11.63, 2.936, 1.03], [3.266, 5.951, 3.274], [7.663, 0.945, 0.767]], "Te": [[12.344, 0.91, 13.126], [5.493, 6.51, 9.9], [2.992, 12.587, 10.187], [5.775, 9.828, 7.867], [5.45, 9.77, 4.133], [9.317, 11.717, 8.653], [8.692, 12.814, 12.934], [4.78, 0.215, 3.658], [1.98, 2.779, 1.037], [10.178, 3.534, 9.16], [11.392, 10.157, 5.471], [8.095, 6.549, 4.309], [2.696, 9.14, 11.333], [8.255, 12.986, 5.134], [6.28, 9.095, 13.042], [6.927, 7.068, 7.457], [7.784, 3.734, 7.681], [8.613, 2.926, 12.815], [0.212, 3.849, 6.521], [0.953, 10.06, 7.508], [12.769, 12.905, 10.101], [1.324, 7.336, 8.108], [9.169, 9.762, 13.413], [13.826, 2.535, 2.825], [8.539, 3.674, 3.833], [6.012, 3.064, 2.665], [13.364, 3.713, 10.739], [10.704, 1.207, 7.164], [4.801, 1.433, 12.985], [12.022, 5.987, 3.527], [4.733, 12.738, 7.411], [3.712, 7.82, 5.344], [7.281, 10.353, 10.177], [0.347, 13.434, 6.193], [10.136, 10.069, 2.938], [11.641, 5.8, 12.503], [11.652, 13.219, 5.196], [4.371, 3.905, 5.749], [0.526, 6.603, 0.248], [4.702, 11.337, 0.36], [0.554, 9.938, 3.219], [6.0, 3.552, 9.776], [2.729, 1.38, 9.072], [2.748, 1.701, 5.118], [12.368, 10.409, 13.317], [3.403, 4.842, 11.821], [6.981, 12.185, 2.743], [6.922, 0.716, 9.577], [9.953, 1.221, 2.56], [2.807, 4.246, 8.016], [11.977, 7.902, 10.666], [6.263, 6.993, 2.244], [10.86, 7.039, 6.434], [9.754, 7.086, 0.33], [3.576, 11.846, 5.112], [6.389, 4.872, 0.372], [12.323, 10.594, 8.593], [11.483, 3.576, 5.145], [3.142, 7.507, 0.902], [9.51, 7.55, 8.898], [0.645, 6.918, 4.289], [1.374, 12.935, 12.506], [0.304, 12.715, 2.396], [7.529, 6.616, 11.936]]}}, "run_times": ["a learned potential's quench at 0.5 K/ps in LAMMPS, 4 melts to a run, 4 runs (400 atoms): 7,169 to 7,253 s each on 4 vCPUs (AMD EPYC).", "a learned potential's quench of 6 small cells in LAMMPS (79 atoms): 345 s on 4 vCPUs (AMD EPYC).", "r²SCAN-D3 relaxation, 6 runs (78 to 79 atoms): 245 to 632 s each on 16 vCPUs (AMD EPYC, Intel Xeon).", "r²SCAN-D3 single point, 6 runs (78 to 79 atoms): 10 to 37 s each on 16 vCPUs (AMD EPYC, Intel Xeon).", "HSE06 single point, 6 runs (78 to 79 atoms): 29 to 48 s each on 16 vCPUs (AMD EPYC)."]}